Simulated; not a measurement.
{"material": "amorphous Ta₆₄Si₃₀Te₆ oxide", "nominal_atomic_percent": {"O": 69.88, "Si": 9.04, "Ta": 19.28, "Te": 1.81}, "how_its_cells_were_made": "The learned potential PET-MAD-S 1.6 cooled 6 melts of about 100 atoms (starting temperature 3900 to 4500 K) at 87 to 98 K/ps, with its pressure corrected to DFT's, to 45% of their starting temperature, and then to 300 K in a few ps. VASP, in r²SCAN+rVV10 without spin, then relaxed each glass's atoms and volume at 0 K. Springs kept the hot anions from pairing. So fast a quench leaves more disorder than a real glass has, and the composition may really crystallise or unmix.", "cell": "Number 3 of 6. One cell's values scatter about the glass's.", "atoms_in_the_cell": {"O": 67, "Si": 9, "Ta": 18, "Te": 2}, "structure": {"method": "A learned potential's quench, last relaxed in r²SCAN+rVV10 by our DFT code.", "cubic_cell_side_angstrom": 11.32, "positions_angstrom": {"O": [[6.63, 9.04, 8.07], [9.96, 4.07, 6.88], [0.33, 6.62, 4.51], [5.2, 0.05, 3.11], [0.24, 8.36, 1.5], [10.38, 7.03, 10.37], [1.21, 0.68, 0.39], [9.21, 8.48, 3.01], [1.36, 3.84, 6.0], [5.04, 8.22, 10.92], [6.19, 1.41, 7.18], [4.86, 3.27, 4.21], [7.51, 3.6, 6.23], [10.91, 3.98, 3.94], [9.85, 0.13, 7.73], [6.38, 4.63, 8.52], [10.7, 10.92, 2.2], [2.98, 1.58, 2.26], [3.8, 6.03, 3.98], [3.97, 4.33, 9.49], [4.12, 2.97, 7.14], [9.11, 9.14, 8.76], [6.47, 10.28, 5.16], [2.73, 6.74, 11.29], [2.23, 1.95, 8.42], [9.63, 5.97, 2.27], [6.8, 5.51, 3.48], [9.04, 3.56, 1.9], [7.97, 8.77, 0.1], [2.91, 2.48, 11.14], [2.07, 10.54, 2.43], [5.32, 4.9, 6.11], [2.26, 9.48, 11.08], [4.87, 7.0, 8.43], [4.0, 9.33, 8.67], [3.36, 9.88, 4.5], [0.83, 2.91, 1.64], [6.66, 1.57, 4.66], [0.64, 1.21, 6.42], [9.79, 8.13, 6.32], [3.4, 4.47, 1.94], [7.43, 0.04, 9.08], [0.69, 5.23, 9.22], [2.58, 7.91, 2.76], [5.41, 1.71, 9.62], [6.16, 3.95, 1.66], [7.92, 2.59, 8.81], [3.04, 1.28, 5.1], [8.15, 6.22, 7.39], [9.34, 4.83, 9.42], [10.86, 4.67, 0.15], [0.49, 9.93, 6.7], [5.37, 8.25, 3.81], [1.88, 7.57, 8.88], [10.72, 10.03, 10.98], [11.3, 9.0, 4.16], [2.27, 7.87, 5.84], [2.78, 5.51, 7.53], [4.82, 6.54, 1.68], [4.95, 8.36, 6.23], [9.33, 5.91, 5.1], [7.28, 6.32, 0.67], [0.36, 6.43, 6.97], [0.89, 5.8, 2.15], [7.45, 7.82, 5.38], [10.07, 11.16, 5.15], [7.94, 11.05, 3.19]], "Si": [[6.75, 1.49, 8.71], [6.58, 0.13, 4.0], [10.65, 5.44, 10.09], [6.16, 8.69, 5.13], [8.64, 6.98, 6.08], [1.48, 6.17, 8.16], [5.15, 8.51, 7.88], [10.92, 11.3, 6.54], [1.98, 1.95, 1.05]], "Ta": [[4.96, 4.71, 3.08], [10.85, 4.22, 1.99], [5.87, 2.86, 5.9], [10.83, 7.36, 2.89], [2.2, 2.29, 6.52], [3.71, 2.55, 9.47], [4.69, 5.18, 7.81], [2.76, 6.25, 1.75], [3.21, 8.26, 10.1], [0.37, 8.22, 5.88], [9.53, 8.7, 10.51], [7.7, 4.96, 1.95], [3.36, 0.2, 3.54], [8.22, 4.33, 7.97], [3.5, 7.96, 4.41], [9.66, 10.27, 3.51], [10.96, 4.89, 5.57], [0.88, 10.24, 0.99]], "Te": [[6.16, 7.85, 1.08], [8.15, 10.34, 7.66]]}}, "density": {"method": "The volume that VASP's r²SCAN+rVV10 gave after the learned potential's quench.", "known_error": "It was 4% from the measured density (root mean square) in 45 oxide glasses and dense films.", "g_per_cm3": 5.54}, "thermal_conductivity": {"method": "Calculated by the harmonic theory of Allen and Feldman, in r²SCAN+rVV10 without spin, by our plane-wave PAW DFT code. That relaxed the cell's atoms again at its volume, to 0.003 eV/Å, and found its force constants by perturbation theory, at 500 eV and Γ. They were interpolated to 4×4×4 wavevectors, with the long-ranged forces of the Born charges. A mode's diffusivity sums its couplings to the others by the heat flux, and we gave that sum's delta function a Gaussian's standard deviation of 1.3 meV, which is four spacings of the lower half of the modes. The modes have Bose–Einstein statistics, and the structure is frozen at every temperature. Anharmonicity, the long free paths of sound waves, any electrons' heat and a film's interfaces are left out.", "known_error": "It usually reads low, and it failed its check on films. For about 55 bulk oxide glasses at room temperature, it gave a median 0.8 of the measured value, and 0.65 to 1.1 for eight in ten. About a quarter of those were measured as diffusivities, which we multiplied by our own heat capacities. For 19 oxide and nitride films the median was 0.8 too, but that range was 0.5 to 1.6, and it predicted the changes between one laboratory's films no better than assuming none. In–Zn and In–Ga–Zn oxides read 0.45 to 0.75, and no oxide of Hf or Zr could be checked. Other temperatures are nearly unchecked, and the cold values can be much lower still, as Si₃N₄'s was at 100 K.", "at_300_k_w_per_m_k": 0.552, "along_x_y_and_z_at_300_k_w_per_m_k": [0.682, 0.487, 0.487], "by_temperature_w_per_m_k": {"100 K": 0.304, "150 K": 0.397, "200 K": 0.463, "250 K": 0.513, "300 K": 0.552, "400 K": 0.606, "500 K": 0.639, "600 K": 0.661}}, "dielectric_response": {"method": "Perturbation theory in r²SCAN+rVV10 by our DFT code, on a shifted 2×2×2 mesh, with the ions' part from the harmonic modes at Γ. One soft mode can dominate that part in a cell.", "known_error": "These weren't themselves checked against measurements. In 356 oxide cells both constants were a median 2% above those of a method in VASP, whose static constant erred by about 25% against measured oxides. That one was 1.6 to 1.8 times too high for five of nine films with much La or Zr, and only 0.4 to 0.6 of the four highest measured constants, those of Nb₂O₅, SrTa₂O₆, LaLuO₃ and a bismuth borate.", "electronic_dielectric_constant": 3.37, "static_dielectric_constant": 12.1, "mean_born_charges_e": {"O": -2.16, "Si": 3.92, "Ta": 5.58, "Te": 4.43}}, "run_times": ["r²SCAN+rVV10 relaxation, perturbation theory with a field and Allen–Feldman sums in our DFT code (96 atoms): 697 s on 16 vCPUs (AMD EPYC)."]}